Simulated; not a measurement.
{"step": "CCN* → CN* + C*", "face": "CsCl-type RuSi(110)", "about": "Part of a survey of atoms and small clusters of C, B, Si and P, some with N or O, which a precursor or co-reactant might leave in the thermal atomic layer deposition of RuSi on itself. The slab was cut from the crystal at rev-vdW-DF2's lattice (a = 2.931 Å), and is 6.3 Å thick, with its lowest 50% of atoms held and Ru and Si outermost. In rev-vdW-DF2 it had the lowest surface energy of 8 endings of 5 low-index faces that aren't polar, each in its smallest cell, at chemical potentials midway between those of the film's equilibria with its two neighbouring solids. In rev-vdW-DF2's tests of this slab with Cl, CO and an adatom, a finer k-mesh than the energies' moved an energy of adsorption by up to 0.03 eV (1.5%), a wider cell (where the site was the same) by 0.02 eV (1.1%), and more held layers by 0.04 eV (2.2%), where the percentages are of those energies' mean size. The film is taken to be this form of the crystal, though it may grow in another, or be amorphous.", "method": "Plane-wave PAW DFT in our DFT code. rev-vdW-DF2 made the structures and vibrations, from starts that learned potentials proposed, and r²SCAN+rVV10, optB88-vdW and RPBE are single points on those structures. optB88-vdW is close kin to rev-vdW-DF2, so their agreement shows little, and RPBE has no dispersion, so it binds large fragments too weakly. A star marks what is adsorbed. Each fragment is alone in its cell on a clean face, where a film that grows is crowded and rough. Energies are electronic, with no zero-point energy unless they say so. The slab is Ru32Si32, with its lowest 32 atoms held, in a cell of 0.97 nm² by 22.5 Å, with a dipole correction. Its k-mesh is 2×2 shifted for structures and 3×3 for energies, which are extrapolated from a Gaussian smearing of 0.2 eV. Each energy had a search for lower electronic states. rev-vdW-DF2's also tested for a magnet, and the other methods have spin only where it found one. Wavenumbers are with the slab held still, so by the reduced mass the stretch of a bond to one of its atoms is too low, by up to about half where that atom is much the lighter. Reactants and products are each at their lowest found, and apart, from runs that aren't among those timed here. Atoms count as bonded within 1.22 times the sum of their covalent radii plus 0.1 Å, and hollows of different stacking aren't told apart.", "search": "The learned potential PET-MAD began 18 scans and 40 guesses with the bonds half made, and refined the lowest, which it also tried at 24 other places. Another learned potential climbed from 32 copies of the lowest tops. DFT tried 3 of the lowest paths, and a lower one may exist. Moves between sites and conformers are taken to be faster than the step. One calculator jumped between all these structures, which is the likely cause of any warning on its trajectory's energy.", "known_errors": ["Against 15 barriers of small molecules on Ru, Rh, Ir and NiAl, derived from measurements (three are those of functionals that match molecular beams, one of them RPBE), the mean absolute error was 0.41 eV (46% of the mean size) in rev-vdW-DF2, 0.50 (55%) in r²SCAN+rVV10, 0.35 (39%) in optB88-vdW and 0.16 (18%) in RPBE. On average rev-vdW-DF2 put the 7 from the gas 0.56 eV (77%) too low, the 5 splittings on the surface 0.29 eV (31%) too low and the 3 recombinations 0.28 eV (22%) too high. In rev-vdW-DF2, 29 differences between them of over 0.2 eV (0.87 on average) were 58% off, and 86% had the right sign. So rev-vdW-DF2 missed our pass mark (0.2 eV and 25%, with differences under 50% off and 85% right in sign). RPBE met it. Trends between faces are barely tested. No measured case had a halogen, a precursor or a large ligand, or was on Mo or a silicide.", "No measured case had B, Si, P, a bare cluster or a C–C scission, and the error in an energy of formation grows with each atom.", "A random 162 steps were searched again on PET-MAD alone, about three times as hard and from another seed. In rev-vdW-DF2 its top was over 0.1 eV lower (about 14% of a typical barrier) in 24, and that much higher in 11. Only 10 of the lower ones were converged saddles that lead to the products, and those were at most 0.5 eV lower.", "As a test of the program alone, VASP made r²SCAN+rVV10 single points on the same structures for 1099 steps of smaller fragments without spin. Its barriers differed from our DFT code's by a mean 0.004 eV (0.6% of their mean size), and by at most 0.03."], "outcome": "The top is a saddle that was converged on DFT's forces, with a negative curvature along its mode. DFT relaxations from its two sides gave the structures before and after it. Those could stop at 0.05 eV/Å, so either may be a shelf and no true minimum.", "top_above_the_reactants_eV": {"rev-vdW-DF2": 1.33, "r²SCAN+rVV10": 1.38, "optB88-vdW": 1.34, "RPBE": 1.46, "range": "0.13 eV, 9% of their mean size (0.05 eV without RPBE)"}, "reaction_energy_eV": {"rev-vdW-DF2": 0.26, "r²SCAN+rVV10": 0.14, "optB88-vdW": 0.31, "RPBE": 0.62, "range": "0.48 eV, 144% of their mean size (0.17 eV without RPBE)", "signs": "agree"}, "rates": {"about": "By transition-state theory, at kT/h over the highest in free energy of the top and the two sides, with no tunnelling, diffusion or count of equivalent paths. Where two fragments meet, a constant is per site, and is to be multiplied by both coverages. The adsorbate's atoms vibrate harmonically on a rigid slab, with imaginary modes and those under 50 cm⁻¹ raised to that, which understates the entropy of what is loosely bound.", "°C": [200, 300, 400], "forward": {"rev-vdW-DF2_zero_point_change_to_the_top_eV": -0.06, "rev-vdW-DF2_prefactor_over_the_top_at_300_°C_per_s": "3.5e+12", "log10_rate_constant_per_s": {"rev-vdW-DF2": [-1.0, 1.4, 3.1], "r²SCAN+rVV10": [-1.6, 0.9, 2.7], "optB88-vdW": [-1.2, 1.2, 2.9], "RPBE": [-2.4, 0.2, 2.1], "range": [1.4, 1.2, 1.0], "range_without_RPBE": [0.6, 0.5, 0.4]}}, "backward": {"rev-vdW-DF2_zero_point_change_to_the_top_eV": -0.01, "rev-vdW-DF2_prefactor_over_the_top_at_300_°C_per_s": "5.8e+12", "log10_rate_constant_per_s": {"rev-vdW-DF2": [1.6, 3.5, 4.9], "r²SCAN+rVV10": [-0.3, 2.0, 3.6], "optB88-vdW": [1.8, 3.8, 5.1], "RPBE": [3.9, 5.5, 6.6], "range": [4.2, 3.5, 3.0], "range_without_RPBE": [2.1, 1.8, 1.5]}}}, "in_rev-vdW-DF2": {"apart": {"CCN*": "C to 2 Ru and 1 Si", "C*": "C to 3 Ru and 2 Si", "CN*": "C to 2 Ru; N to 1 Ru"}, "along_the_path": {"before": {"eV_against_the_top_on_the_structures_mesh": -1.34, "parting_C1–C2_Å": 1.4, "bonded": "C to 2 Ru and 1 Si"}, "top": {"eV_against_the_top_on_the_structures_mesh": 0.0, "parting_C1–C2_Å": 2.05, "bonded": "C to 2 Ru and 1 Si; C to 1 Ru"}, "after": {"eV_against_the_top_on_the_structures_mesh": -0.57, "parting_C1–C2_Å": 3.04, "bonded": "C to 2 Ru and 1 Si; C to 2 Ru; N to 1 Ru"}}, "at_the_top": {"bonds_to_the_slab_Å": {"C1–Si(s)": [1.82], "C1–Ru(s)": [1.9, 2.06], "C2–Ru(s)": [2.02]}, "own_bonds_Å": {"C2–N3": 1.18}, "bader_charge_e": -1.47, "bader_charges_e": {"C1": -1.04, "C2": 0.69, "N3": -1.11}, "work_function_eV": {"clean": 5.14, "with_it": 6.1}, "d_band_centre_of_the_bonded_atoms_when_clean_eV": -1.33, "largest_move_of_a_slab_atom_Å": 0.48, "wavenumbers_cm-1": "158i 59 191 320 374 440 502 721 2051", "structure_Å": "C1 0.00 0.00 0.90; C2 1.47 0.94 1.98; N3 1.36 1.10 3.14; Si(s) -1.31 1.06 0.22; Ru(s) 1.68 0.73 -0.02; Ru(s) -0.01 -1.62 -0.10"}}, "run_times": ["a search for a fragment's poses with the learned potential PET-MAD (67 atoms): 344 s on 16 vCPUs (AMD EPYC).", "a search for a step's saddles with the learned potential PET-MAD (67 atoms): 1,186 s on 16 vCPUs (Intel Xeon).", "rev-vdW-DF2 search for a saddle and its ends in our DFT code, with the learned potential PET-MAD choosing the steps (67 atoms): 1,651 s on 16 vCPUs (Intel Xeon).", "rev-vdW-DF2 relaxation of a slab in our DFT code (64 atoms): 22 s on 16 vCPUs (AMD EPYC).", "rev-vdW-DF2 single point on a slab in our DFT code, with a search for lower electronic states, 3 runs (64 to 67 atoms): 13 to 541 s each on 16 vCPUs (AMD EPYC, Intel Xeon).", "r²SCAN+rVV10 single point on a slab in our DFT code, with a search for lower electronic states, 2 runs (64 to 67 atoms): 57 to 173 s each on 16 vCPUs (AMD EPYC, Intel Xeon).", "optB88-vdW single point on a slab in our DFT code, with a search for lower electronic states, 2 runs (64 to 67 atoms): 25 to 109 s each on 16 vCPUs (AMD EPYC, Intel Xeon).", "RPBE single point on a slab in our DFT code, with a search for lower electronic states, 2 runs (64 to 67 atoms): 15 to 29 s each on 16 vCPUs (AMD EPYC).", "searches for saddles and their ends with a learned potential, and not DFT (67 atoms): 6 s on one shared H100.", "rev-vdW-DF2 force constants of an adsorbate by finite differences in our DFT code (67 atoms): 175 s on 16 vCPUs (AMD EPYC)."]}